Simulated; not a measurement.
{"formula": "LiBiIn2Cl6", "space_group": "P2_1/c", "property": "relaxed structure and formation energy", "method": {"name": "r²SCAN+rVV10", "program": "dft"}, "notes": ["A learned potential took the relaxation's first steps, and DFT finished it. No distortion of lower symmetry was looked for, except any that an order of spins or orbitals brings, so the crystal may be unstable against one.", "The values with spin–orbit coupling rest on a further run, with no atom moved. All the others leave it out. In our tests on four compounds of Pb, formation energies lay 0.12 eV per atom below measured enthalpies on average without the coupling, and 0.03 below with it.", "The hull is built from a list of measured and predicted phases of these elements, in the same method. Most of those were relaxed by a learned potential and then loosely by DFT, which in a few left the potential's cell as it was.", "Without spin–orbit coupling, which lowers free atoms of Tl, Pb, Bi and Po, the cohesive energy is too high.", "A label such as Cl1 counts that element's sites, in the structure's order.", "The formation energy is relative to bcc Li, rhombohedral Bi, fcc In and Cl₂ molecules.", "Our list of phases has no other structure of this formula, so none was compared.", "Without spin–orbit coupling, the gap in r²SCAN+rVV10 of a compound of Pb, Bi or Po can be far wider than the real one, as it is in PbTe and Bi₂Te₃.", "With spin–orbit coupling a gap in r²SCAN+rVV10 is usually too narrow, so it needn't be nearer the real one than the gap without."], "structure": {"cell": {"a": 7.069, "b": 7.34, "c": 12.488, "beta": 124.22}, "sites": [["Li", "2a", 0, 0, 0], ["Bi", "2d", 0.5, 0, 0.5], ["In", "4e", 0.2338, 0.0625, 0.7485], ["Cl", "4e", 0.1504, 0.2045, 0.4646], ["Cl", "4e", 0.2643, 0.6904, 0.4657], ["Cl", "4e", 0.3183, 0.0089, 0.2427]], "relaxed_in": "r²SCAN+rVV10", "before_relaxation": {"source": "a calculated one from the Alexandria database", "space_group": "P2_1/c", "cell": {"a": 7.27, "b": 7.551, "c": 12.66, "beta": 124.78}, "sites": [["Li", "2a", 0, 0, 0], ["Bi", "2d", 0.5, 0, 0.5], ["In", "4e", 0.2317, 0.0662, 0.7476], ["Cl", "4e", 0.1556, 0.2065, 0.4592], ["Cl", "4e", 0.2549, 0.701, 0.4596], ["Cl", "4e", 0.3254, 0.017, 0.2434]]}}, "values": {"formation_energy_eV_per_atom": -1.309, "energy_above_hull_meV_per_atom": 96, "cohesive_energy_eV_per_atom": 3.04, "band_gap_eV": 3.14, "gap_is_direct": false, "least_direct_gap_eV": 3.29, "density_g_per_cm3": 4.08, "volume_Å3_per_atom": 26.79, "magnetic_order": "none", "formation_energy_with_spin_orbit_eV_per_atom": -1.26, "band_gap_with_spin_orbit_eV": 2.16, "least_direct_gap_with_spin_orbit_eV": 2.32, "dimensions_of_bonding": 3, "is_polar": false, "nearest_neighbours_Å": {"Li–Cl": 2.55, "Bi–Cl": 2.71, "In–Cl": 3.15}, "neighbours": {"Li": "6 Cl (2 at 2.55, 2 at 2.56 and 2 at 2.57 Å) [LiCl₆ octahedron]", "Bi": "6 Cl at 2.71 Å [BiCl₆ octahedron]", "In": "8 Cl at 3.15 to 3.51 Å [1 more Cl at 4.00 Å]", "Cl1": "1 Li at 2.56 Å, 1 Bi at 2.71 Å and 3 In (1 at 3.19, 1 at 3.41 and 1 at 3.51 Å)", "Cl2": "1 Li at 2.55 Å, 1 Bi at 2.71 Å and 3 In (1 at 3.19, 1 at 3.46 and 1 at 3.50 Å)", "Cl3": "1 Li at 2.57 Å, 1 Bi at 2.71 Å and 2 In at 3.15 and 3.21 Å"}, "lowest_mixture_of_other_formulas": [{"formula": "InCl3", "space_group": "C2/m", "share_of_atoms": 0.567, "formation_energy_eV_per_atom": -1.461, "structure_is_by_analogy": true}, {"formula": "LiCl", "space_group": "Fm-3m", "share_of_atoms": 0.2, "formation_energy_eV_per_atom": -2.126, "structure_is_from": "the Materials Project"}, {"formula": "In7Cl9", "space_group": "Pa-3", "share_of_atoms": 0.133, "formation_energy_eV_per_atom": -1.137, "structure_is_from": "the Materials Project"}, {"formula": "Bi", "share_of_atoms": 0.1}], "energy_above_that_mixture_meV_per_atom": 96}, "notes_on_the_results": {"notes": ["Through its 6 Cl, Li shares faces with 2 In, edges with 4 In, and corners with 6 Bi and 2 In. Through its 6 Cl, Bi shares faces with 2 In, edges with 4 In, and corners with 6 Li and 2 In. Through its 8 Cl, In shares faces with 1 Li and 1 Bi, edges with 2 Li, 2 Bi and 4 In, and corners with 1 Li, 1 Bi and 6 In.", "No moments survive from a start with parallel spins.", "The band gap is indirect, from a point near k = (0, 0.41, 0) to the zone-boundary point k = (0.5, 0, 0). The least direct gap lies at the zone-boundary point k = (0.5, 0, 0). Here k is in the reciprocal axes of the conventional cell."], "on_the_method": {"known_error": "On compounds with a large volume per atom in our tests, it missed measured formation enthalpies by 0.06 eV per atom and volumes by 1.7% on average. Its competing phases and elements may have used any of our builds. Put on one zero, their energies agreed within 0.13 meV per atom in nine of ten, but about one magnetic run in fifty ended in another state."}}, "run_times": {"relaxation_and_ground_state": ["The learned potential PET-MAD, first guess at the structure, which DFT may not use (20 atoms): 9 s on 4 vCPUs (AMD EPYC).", "r²SCAN+rVV10 single point (20 atoms, 24 k-points, spin-polarised): 15 s on 16 vCPUs (Intel Xeon).", "r²SCAN+rVV10 single point (20 atoms, 12 k-points): 13 s on 4 vCPUs (Intel Xeon).", "r²SCAN+rVV10 relaxation, 2 runs (20 atoms): 7 s (72 k-points, 2 steps) and 12 s (24 k-points, 7 steps) on 16 vCPUs.", "r²SCAN+rVV10 single point with band energies, 3 runs (20 atoms, 24 k-points): from 6 s (bands at 54 k-points) to 10 s (bands at 21 k-points) on 16 vCPUs, summing to 23 s.", "r²SCAN+rVV10+SOC single point with band energies, 2 runs (20 atoms, 12 k-points): 21 s (with a search for the band edges over many further k-points) and 26 s (bands at 14 k-points) on 16 vCPUs (Intel Xeon).", "Together these used 29 vCPU-minutes."]}}